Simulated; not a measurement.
{"material": "amorphous Ba₀.₆Ti₀.₄O₁.₄ on GaN", "family": "amorphous insulators on GaN and silicon carbide", "design": {"channel": "GaN", "host": "Ba", "guest": "Ti", "share": 0.4, "nitrogen": 0}, "what": "one periodic stack of amorphous Ba₀.₆Ti₀.₄O₁.₄ and GaN(0001), with two interfaces", "formula": "Ba25Ga120Ti17H18N120O68", "method": "Quenched from the melt with the learned potential PET-MAD, and partly relaxed in r²SCAN with the channel's inner planes held. The barriers use this stack's line-up, HSE06 edges for the channel, and dielectric-dependent PBE0 edges for the vibrating glass. The channel is two mirrored halves, whose backs are capped with hydrogen and face each other across a gap.", "check_against_measurements": {"summary": "Barriers for holes were compared with 18 photoemission values from three groups, mostly of simple oxides on GaN. A change of insulator within one group's values was 0.63 eV off, against 1.03 eV for predicting no change, but among the metal oxides alone it was hardly better than predicting no change. Barriers for electrons failed the same check (1.6 eV off, no better than no change), and oxynitrides, the interface's own dipole and the other properties are unchecked.", "properties": {"barrier for holes": {"bar": "missed, with an error in a change of 0.63 eV, where 0.5 was allowed and predicting no change gives 1.03", "least_change_taken_as_resolved": "0.65 eV"}}, "failed": {"barrier for electrons": "an error in a change of 1.63 eV, against a bar of 0.50 and 1.60 for predicting no change"}}, "known_limit": "Against 12 measured cases on GaN and SiC, ten of this method's conduction edges were within about 0.8 eV, as often high as low. MgO's was about 3 eV too low, and that of an oxide of Al and Ti 1.5 eV too high. So a change in the barrier for electrons between insulators was no better than predicting none.", "caveats": ["By our own rule, a cell is partly crystallised if its cations' strongest Bragg peak is over half a perfect crystal's. Glassy ones have 0.15 to 0.4 of it, and some lie between.", "The hybrid's gaps of these glasses can miss those of real films by about 2 eV either way. Silica's is 9.9 eV against a measured 8.9 (Afanas'ev and Stesmans, 2000), and MgO's barriers on GaN are 2.3 eV for holes and 0.1 for electrons, against a measured 1.2 and 2.8 (Supardan and colleagues, 2019)."], "quench_ps": 14.1, "partly_crystallised": false, "strongest_bragg_peak_of_the_cations": 0.237, "barriers_ev": {"electrons": 1.807, "holes": 0.658}, "r2scan_gap_at_one_k_point_ev": 1.825, "largest_force_left_ev_angstrom": 0.089, "structure_from_learned_potential": {"lattice_angstrom": [[9.567, 5.524, 0.0], [-9.567, 5.524, 0.0], [0.0, 0.0, 50.46]], "sites_fractional": [["Ga", 0.0014, 0.5045, 0.555], ["Ga", 0.1652, 0.8372, 0.5585], ["Ga", 0.0044, 0.0066, 0.5562], ["Ga", 0.1681, 0.3434, 0.5557], ["Ga", 0.3347, 0.6716, 0.5602], ["Ga", 0.3343, 0.1696, 0.5473], ["Ga", 0.4979, 0.5068, 0.5552], ["Ga", 0.6702, 0.8374, 0.5558], ["Ga", 0.5007, 0.0063, 0.5602], ["Ga", 0.6655, 0.3367, 0.5544], ["Ga", 0.8345, 0.6691, 0.5567], ["Ga", 0.8336, 0.1693, 0.5566], ["N", 0.1696, 0.6721, 0.5446], ["N", 0.3341, 0.0019, 0.5433], ["N", 0.1681, 0.1738, 0.5433], ["N", 0.3332, 0.5078, 0.5428], ["N", 0.5013, 0.8386, 0.5455], ["N", 0.5005, 0.3393, 0.5426], ["N", 0.668, 0.6692, 0.5433], ["N", 0.8371, 0.0063, 0.5435], ["N", 0.666, 0.1686, 0.5438], ["N", 0.8332, 0.5043, 0.5429], ["N", 0.9999, 0.8375, 0.5436], ["N", 0.9987, 0.3354, 0.5431], ["Ga", 0.1682, 0.6676, 0.5056], ["Ga", 0.3337, 0.9969, 0.5042], ["Ga", 0.1642, 0.1673, 0.5036], ["Ga", 0.3332, 0.5021, 0.5047], ["Ga", 0.4993, 0.8334, 0.5061], ["Ga", 0.5024, 0.3364, 0.5033], ["Ga", 0.6676, 0.6676, 0.5047], ["Ga", 0.8335, 0.0009, 0.5047], ["Ga", 0.6661, 0.1656, 0.5051], ["Ga", 0.834, 0.5014, 0.5044], ["Ga", 0.0002, 0.8334, 0.5051], ["Ga", 0.9992, 0.3333, 0.5045], ["N", 0.0, 0.5, 0.4919], ["N", 0.1667, 0.8333, 0.4919], ["N", 0.0, 0.0, 0.4919], ["N", 0.1667, 0.3333, 0.4919], ["N", 0.3333, 0.6667, 0.4919], ["N", 0.3333, 0.1667, 0.4919], ["N", 0.5, 0.5, 0.4919], ["N", 0.6667, 0.8333, 0.4919], ["N", 0.5, 0.0, 0.4919], ["N", 0.6667, 0.3333, 0.4919], ["N", 0.8333, 0.6667, 0.4919], ["N", 0.8333, 0.1667, 0.4919], ["Ga", 0.0, 0.5, 0.4531], ["Ga", 0.1667, 0.8333, 0.4531], ["Ga", 0.0, 0.0, 0.4531], ["Ga", 0.1667, 0.3333, 0.4531], ["Ga", 0.3333, 0.6667, 0.4531], ["Ga", 0.3333, 0.1667, 0.4531], ["Ga", 0.5, 0.5, 0.4531], ["Ga", 0.6667, 0.8333, 0.4531], ["Ga", 0.5, 0.0, 0.4531], ["Ga", 0.6667, 0.3333, 0.4531], ["Ga", 0.8333, 0.6667, 0.4531], ["Ga", 0.8333, 0.1667, 0.4531], ["N", 0.1667, 0.6667, 0.4404], ["N", 0.3333, 1.0, 0.4404], ["N", 0.1667, 0.1667, 0.4404], ["N", 0.3333, 0.5, 0.4404], ["N", 0.5, 0.8333, 0.4404], ["N", 0.5, 0.3333, 0.4404], ["N", 0.6667, 0.6667, 0.4404], ["N", 0.8333, 1.0, 0.4404], ["N", 0.6667, 0.1667, 0.4404], ["N", 0.8333, 0.5, 0.4404], ["N", 0.0, 0.8333, 0.4404], ["N", 1.0, 0.3333, 0.4404], ["Ga", 0.1667, 0.6667, 0.4016], ["Ga", 0.3333, 1.0, 0.4016], ["Ga", 0.1667, 0.1667, 0.4016], ["Ga", 0.3333, 0.5, 0.4016], ["Ga", 0.5, 0.8333, 0.4016], ["Ga", 0.5, 0.3333, 0.4016], ["Ga", 0.6667, 0.6667, 0.4016], ["Ga", 0.8333, 1.0, 0.4016], ["Ga", 0.6667, 0.1667, 0.4016], ["Ga", 0.8333, 0.5, 0.4016], ["Ga", 0.0, 0.8333, 0.4016], ["Ga", 1.0, 0.3333, 0.4016], ["N", 0.0, 0.5, 0.3889], ["N", 0.1667, 0.8333, 0.3889], ["N", 0.0, 0.0, 0.3889], ["N", 0.1667, 0.3333, 0.3889], ["N", 0.3333, 0.6667, 0.3889], ["N", 0.3333, 0.1667, 0.3889], ["N", 0.5, 0.5, 0.3889], ["N", 0.6667, 0.8333, 0.3889], ["N", 0.5, 0.0, 0.3889], ["N", 0.6667, 0.3333, 0.3889], ["N", 0.8333, 0.6667, 0.3889], ["N", 0.8333, 0.1667, 0.3889], ["Ga", 0.0, 0.5, 0.3502], ["Ga", 0.1667, 0.8333, 0.3502], ["Ga", 0.0, 0.0, 0.3502], ["Ga", 0.1667, 0.3333, 0.3502], ["Ga", 0.3333, 0.6667, 0.3502], ["Ga", 0.3333, 0.1667, 0.3502], ["Ga", 0.5, 0.5, 0.3502], ["Ga", 0.6667, 0.8333, 0.3502], ["Ga", 0.5, 0.0, 0.3502], ["Ga", 0.6667, 0.3333, 0.3502], ["Ga", 0.8333, 0.6667, 0.3502], ["Ga", 0.8333, 0.1667, 0.3502], ["N", 0.1667, 0.6667, 0.3375], ["N", 0.3333, 1.0, 0.3375], ["N", 0.1667, 0.1667, 0.3375], ["N", 0.3333, 0.5, 0.3375], ["N", 0.5, 0.8333, 0.3375], ["N", 0.5, 0.3333, 0.3375], ["N", 0.6667, 0.6667, 0.3375], ["N", 0.8333, 1.0, 0.3375], ["N", 0.6667, 0.1667, 0.3375], ["N", 0.8333, 0.5, 0.3375], ["N", 0.0, 0.8333, 0.3375], ["N", 1.0, 0.3333, 0.3375], ["H", 0.3333, 1.0, 0.3173], ["H", 0.1667, 0.1667, 0.3173], ["H", 0.3333, 0.5, 0.3173], ["H", 0.5, 0.8333, 0.3173], ["H", 0.6667, 0.6667, 0.3173], ["H", 0.6667, 0.1667, 0.3173], ["H", 0.8333, 0.5, 0.3173], ["H", 0.0, 0.8333, 0.3173], ["H", 1.0, 0.3333, 0.3173], ["Ga", 0.0054, 0.4986, 0.0005], ["Ga", 0.1617, 0.8231, 0.9995], ["Ga", 0.9993, 0.9998, 0.9991], ["Ga", 0.1719, 0.3351, 0.0016], ["Ga", 0.3353, 0.6692, 0.9979], ["Ga", 0.3369, 0.1698, 1.0], ["Ga", 0.501, 0.504, 0.0008], ["Ga", 0.6709, 0.8384, 0.9986], ["Ga", 0.5009, 0.0015, 0.9989], ["Ga", 0.6722, 0.3383, 0.0002], ["Ga", 0.8363, 0.6677, 0.008], ["Ga", 0.8407, 0.1692, 0.0001], ["N", 0.1699, 0.6642, 0.0134], ["N", 0.3304, 0.9968, 0.0112], ["N", 0.1675, 0.1643, 0.0124], ["N", 0.3372, 0.5059, 0.0129], ["N", 0.5023, 0.8344, 0.0117], ["N", 0.5036, 0.3368, 0.0133], ["N", 0.6698, 0.6713, 0.0126], ["N", 0.8344, 0.9999, 0.013], ["N", 0.6702, 0.1691, 0.0114], ["N", 0.8401, 0.5019, 0.0136], ["N", 0.0029, 0.8357, 0.0134], ["N", 0.0038, 0.3342, 0.014], ["Ga", 0.1677, 0.6662, 0.0515], ["Ga", 0.3332, 0.9995, 0.0507], ["Ga", 0.1668, 0.1662, 0.0513], ["Ga", 0.3335, 0.5016, 0.0515], ["Ga", 0.4998, 0.8331, 0.0507], ["Ga", 0.5002, 0.3336, 0.0516], ["Ga", 0.665, 0.6677, 0.0522], ["Ga", 0.8334, 0.9999, 0.0513], ["Ga", 0.6671, 0.1664, 0.0509], ["Ga", 0.8344, 0.4981, 0.0526], ["Ga", 0.003, 0.8362, 0.0523], ["Ga", 0.0004, 0.3332, 0.0519], ["N", 0.0, 0.5, 0.0642], ["N", 0.1667, 0.8333, 0.0642], ["N", 0.0, 0.0, 0.0642], ["N", 0.1667, 0.3333, 0.0642], ["N", 0.3333, 0.6667, 0.0642], ["N", 0.3333, 0.1667, 0.0642], ["N", 0.5, 0.5, 0.0642], ["N", 0.6667, 0.8333, 0.0642], ["N", 0.5, 0.0, 0.0642], ["N", 0.6667, 0.3333, 0.0642], ["N", 0.8333, 0.6667, 0.0642], ["N", 0.8333, 0.1667, 0.0642], ["Ga", 0.0, 0.5, 0.1029], ["Ga", 0.1667, 0.8333, 0.1029], ["Ga", 0.0, 0.0, 0.1029], ["Ga", 0.1667, 0.3333, 0.1029], ["Ga", 0.3333, 0.6667, 0.1029], ["Ga", 0.3333, 0.1667, 0.1029], ["Ga", 0.5, 0.5, 0.1029], ["Ga", 0.6667, 0.8333, 0.1029], ["Ga", 0.5, 0.0, 0.1029], ["Ga", 0.6667, 0.3333, 0.1029], ["Ga", 0.8333, 0.6667, 0.1029], ["Ga", 0.8333, 0.1667, 0.1029], ["N", 0.1667, 0.6667, 0.1156], ["N", 0.3333, 1.0, 0.1156], ["N", 0.1667, 0.1667, 0.1156], ["N", 0.3333, 0.5, 0.1156], ["N", 0.5, 0.8333, 0.1156], ["N", 0.5, 0.3333, 0.1156], ["N", 0.6667, 0.6667, 0.1156], ["N", 0.8333, 1.0, 0.1156], ["N", 0.6667, 0.1667, 0.1156], ["N", 0.8333, 0.5, 0.1156], ["N", 0.0, 0.8333, 0.1156], ["N", 1.0, 0.3333, 0.1156], ["Ga", 0.1667, 0.6667, 0.1544], ["Ga", 0.3333, 1.0, 0.1544], ["Ga", 0.1667, 0.1667, 0.1544], ["Ga", 0.3333, 0.5, 0.1544], ["Ga", 0.5, 0.8333, 0.1544], ["Ga", 0.5, 0.3333, 0.1544], ["Ga", 0.6667, 0.6667, 0.1544], ["Ga", 0.8333, 1.0, 0.1544], ["Ga", 0.6667, 0.1667, 0.1544], ["Ga", 0.8333, 0.5, 0.1544], ["Ga", 0.0, 0.8333, 0.1544], ["Ga", 1.0, 0.3333, 0.1544], ["N", 0.0, 0.5, 0.1671], ["N", 0.1667, 0.8333, 0.1671], ["N", 0.0, 0.0, 0.1671], ["N", 0.1667, 0.3333, 0.1671], ["N", 0.3333, 0.6667, 0.1671], ["N", 0.3333, 0.1667, 0.1671], ["N", 0.5, 0.5, 0.1671], ["N", 0.6667, 0.8333, 0.1671], ["N", 0.5, 0.0, 0.1671], ["N", 0.6667, 0.3333, 0.1671], ["N", 0.8333, 0.6667, 0.1671], ["N", 0.8333, 0.1667, 0.1671], ["Ga", 0.0, 0.5, 0.2059], ["Ga", 0.1667, 0.8333, 0.2059], ["Ga", 0.0, 0.0, 0.2059], ["Ga", 0.1667, 0.3333, 0.2059], ["Ga", 0.3333, 0.6667, 0.2059], ["Ga", 0.3333, 0.1667, 0.2059], ["Ga", 0.5, 0.5, 0.2059], ["Ga", 0.6667, 0.8333, 0.2059], ["Ga", 0.5, 0.0, 0.2059], ["Ga", 0.6667, 0.3333, 0.2059], ["Ga", 0.8333, 0.6667, 0.2059], ["Ga", 0.8333, 0.1667, 0.2059], ["N", 0.1667, 0.6667, 0.2186], ["N", 0.3333, 1.0, 0.2186], ["N", 0.1667, 0.1667, 0.2186], ["N", 0.3333, 0.5, 0.2186], ["N", 0.5, 0.8333, 0.2186], ["N", 0.5, 0.3333, 0.2186], ["N", 0.6667, 0.6667, 0.2186], ["N", 0.8333, 1.0, 0.2186], ["N", 0.6667, 0.1667, 0.2186], ["N", 0.8333, 0.5, 0.2186], ["N", 0.0, 0.8333, 0.2186], ["N", 1.0, 0.3333, 0.2186], ["H", 0.3333, 1.0, 0.2388], ["H", 0.1667, 0.1667, 0.2388], ["H", 0.3333, 0.5, 0.2388], ["H", 0.5, 0.8333, 0.2388], ["H", 0.6667, 0.6667, 0.2388], ["H", 0.6667, 0.1667, 0.2388], ["H", 0.8333, 0.5, 0.2388], ["H", 0.0, 0.8333, 0.2388], ["H", 1.0, 0.3333, 0.2388], ["O", 0.3173, 0.333, 0.631], ["O", 0.3577, 0.3487, 0.8728], ["O", 0.279, 0.9993, 0.7846], ["Ba", 0.9822, 0.8963, 0.6875], ["O", 0.1362, 0.475, 0.9224], ["O", 0.6678, 0.3459, 0.5914], ["O", 0.9713, 0.4879, 0.5915], ["O", 0.1154, 0.7647, 0.9649], ["O", 0.1974, 0.926, 0.6574], ["O", 0.5444, 0.3973, 0.9183], ["Ti", 0.7489, 0.1834, 0.8215], ["Ba", 0.3106, 0.0851, 0.6176], ["O", 0.879, 0.2387, 0.7258], ["O", 0.9784, 0.1337, 0.6853], ["Ba", 0.9929, 0.467, 0.8731], ["Ti", 0.7638, 0.7001, 0.755], ["Ba", 0.5574, 0.4427, 0.7106], ["Ba", 0.1502, 0.3168, 0.725], ["O", 0.3374, 0.6596, 0.5968], ["Ti", 0.8164, 0.1089, 0.6993], ["O", 0.4806, 0.6196, 0.6415], ["O", 0.9378, 0.8726, 0.8482], ["Ba", 0.9889, 0.7445, 0.8071], ["O", 0.1919, 0.3487, 0.9655], ["Ti", 0.8644, 0.8521, 0.6061], ["Ba", 0.0355, 0.2101, 0.6326], ["O", 0.758, 0.2404, 0.8552], ["O", 0.0784, 0.6239, 0.8336], ["O", 0.7272, 0.6045, 0.8268], ["Ba", 0.2851, 0.8067, 0.8672], ["O", 0.3271, 0.6886, 0.9609], ["O", 0.3717, 0.4726, 0.8164], ["Ba", 0.5575, 0.8806, 0.6252], ["O", 0.9749, 0.9655, 0.9634], ["O", 0.8265, 0.8547, 0.7768], ["Ti", 0.7059, 0.2921, 0.669], ["O", 0.1739, 0.5403, 0.7485], ["O", 0.9008, 0.2744, 0.8004], ["O", 0.1068, 0.2718, 0.8456], ["Ba", 0.119, 0.0918, 0.8819], ["O", 0.4066, 0.8708, 0.8213], ["Ba", 0.4253, 0.7148, 0.7315], ["O", 0.1981, 0.4893, 0.6449], ["Ti", 0.4358, 0.9835, 0.7944], ["O", 0.2783, 0.5571, 0.866], ["Ti", 0.7829, 0.6967, 0.8581], ["Ti", 0.2561, 0.0936, 0.7543], ["Ba", 0.7626, 0.0516, 0.7629], ["O", 0.0125, 0.018, 0.5934], ["O", 0.5338, 0.2611, 0.6648], ["Ti", 0.0497, 0.3234, 0.946], ["O", 0.7701, 0.4148, 0.6949], ["O", 0.8936, 0.1794, 0.9654], ["Ba", 0.9381, 0.5142, 0.7335], ["O", 0.8175, 0.697, 0.7213], ["O", 0.5132, 0.5153, 0.9644], ["Ba", 0.285, 0.9807, 0.9345], ["O", 0.7234, 0.949, 0.7167], ["O", 0.5869, 0.164, 0.8038], ["O", 0.3219, 0.0466, 0.8862], ["O", 0.0124, 0.4774, 0.964], ["O", 0.1331, 0.1497, 0.7639], ["Ba", 0.4115, 0.5557, 0.9106], ["Ba", 0.6297, 0.5059, 0.6282], ["Ba", 0.8615, 0.6746, 0.9296], ["O", 0.3674, 0.7489, 0.6771], ["Ti", 0.8791, 0.0152, 0.9391], ["O", 0.8319, 0.1888, 0.5941], ["O", 0.4955, 0.9142, 0.7685], ["O", 0.1214, 0.7076, 0.9152], ["Ti", 0.3492, 0.5836, 0.6666], ["O", 0.3712, 0.1989, 0.964], ["Ba", 0.3767, 0.992, 0.6893], ["O", 0.1658, 0.8546, 0.5936], ["Ba", 0.7171, 0.972, 0.8778], ["O", 0.4183, 0.2543, 0.747], ["Ba", 0.1471, 0.4984, 0.7995], ["O", 0.4725, 0.8273, 0.9116], ["O", 0.8355, 0.6818, 0.5939], ["Ba", 0.5456, 0.2831, 0.8756], ["O", 0.8226, 0.3765, 0.6395], ["Ti", 0.3279, 0.4776, 0.6121], ["O", 0.2017, 0.9901, 0.7246], ["O", 0.688, 0.3887, 0.9651], ["Ba", 0.1278, 0.681, 0.6275], ["Ba", 0.5509, 0.401, 0.7915], ["O", 0.021, 0.1799, 0.9224], ["O", 0.6913, 0.1199, 0.675], ["Ba", 0.0045, 0.0842, 0.8097], ["Ti", 0.2862, 0.4169, 0.8493], ["O", 0.3678, 0.5036, 0.6974], ["O", 0.7094, 0.8501, 0.5919], ["O", 0.4784, 0.4988, 0.5911], ["O", 0.7234, 0.0416, 0.9256], ["Ti", 0.567, 0.9091, 0.9414], ["O", 0.8482, 0.8581, 0.6404], ["O", 0.87, 0.9038, 0.9124], ["O", 0.1725, 0.3611, 0.5917], ["O", 0.6374, 0.7231, 0.8661], ["Ti", 0.1544, 0.6311, 0.9441], ["Ti", 0.8172, 0.3392, 0.6042], ["O", 0.7395, 0.0156, 0.8233], ["O", 0.5728, 0.6079, 0.7568], ["O", 0.4963, 0.9966, 0.9621], ["O", 0.4913, 0.02, 0.5956], ["Ti", 0.524, 0.366, 0.9522], ["Ba", 0.5761, 0.7409, 0.8132], ["O", 0.6758, 0.8526, 0.9616], ["O", 0.8109, 0.5774, 0.7703], ["O", 0.8189, 0.594, 0.882]]}, "structure_after_r2scan": {"lattice_angstrom": [[9.567, 5.524, 0.0], [-9.567, 5.524, 0.0], [0.0, 0.0, 50.46]], "sites_fractional": [["Ga", 0.9979, 0.4996, 0.5553], ["Ga", 0.1625, 0.832, 0.5584], ["Ga", 0.0005, 0.0006, 0.5568], ["Ga", 0.165, 0.3386, 0.5555], ["Ga", 0.3317, 0.6657, 0.5601], ["Ga", 0.3323, 0.1668, 0.548], ["Ga", 0.4956, 0.5032, 0.5555], ["Ga", 0.6671, 0.8333, 0.5559], ["Ga", 0.4984, 0.001, 0.5603], ["Ga", 0.6633, 0.3327, 0.5544], ["Ga", 0.8312, 0.664, 0.5561], ["Ga", 0.8311, 0.1655, 0.5566], ["N", 0.1665, 0.6667, 0.5446], ["N", 0.3322, 0.9989, 0.5436], ["N", 0.1646, 0.1683, 0.5435], ["N", 0.3308, 0.503, 0.5428], ["N", 0.4984, 0.8337, 0.5453], ["N", 0.4988, 0.3362, 0.5426], ["N", 0.6652, 0.6657, 0.5431], ["N", 0.8347, 0.0023, 0.5436], ["N", 0.6637, 0.1646, 0.5437], ["N", 0.8309, 0.4999, 0.5427], ["N", 0.9973, 0.8334, 0.5435], ["N", 0.9961, 0.3319, 0.543], ["Ga", 0.1677, 0.6667, 0.5057], ["Ga", 0.3336, 0.9968, 0.5046], ["Ga", 0.1638, 0.1667, 0.5039], ["Ga", 0.333, 0.5017, 0.5048], ["Ga", 0.499, 0.8329, 0.5061], ["Ga", 0.502, 0.336, 0.5035], ["Ga", 0.667, 0.6671, 0.5047], ["Ga", 0.8333, 0.0004, 0.505], ["Ga", 0.6658, 0.165, 0.5052], ["Ga", 0.8338, 0.5009, 0.5044], ["Ga", 0.9999, 0.8331, 0.5052], ["Ga", 0.9988, 0.333, 0.5046], ["N", 0.0, 0.5, 0.4919], ["N", 0.1667, 0.8333, 0.4919], ["N", 0.0, 0.0, 0.4919], ["N", 0.1667, 0.3333, 0.4919], ["N", 0.3333, 0.6667, 0.4919], ["N", 0.3333, 0.1667, 0.4919], ["N", 0.5, 0.5, 0.4919], ["N", 0.6667, 0.8333, 0.4919], ["N", 0.5, 0.0, 0.4919], ["N", 0.6667, 0.3333, 0.4919], ["N", 0.8333, 0.6667, 0.4919], ["N", 0.8333, 0.1667, 0.4919], ["Ga", 0.0, 0.5, 0.4531], ["Ga", 0.1667, 0.8333, 0.4531], ["Ga", 0.0, 0.0, 0.4531], ["Ga", 0.1667, 0.3333, 0.4531], ["Ga", 0.3333, 0.6667, 0.4531], ["Ga", 0.3333, 0.1667, 0.4531], ["Ga", 0.5, 0.5, 0.4531], ["Ga", 0.6667, 0.8333, 0.4531], ["Ga", 0.5, 0.0, 0.4531], ["Ga", 0.6667, 0.3333, 0.4531], ["Ga", 0.8333, 0.6667, 0.4531], ["Ga", 0.8333, 0.1667, 0.4531], ["N", 0.1667, 0.6667, 0.4404], ["N", 0.3333, 1.0, 0.4404], ["N", 0.1667, 0.1667, 0.4404], ["N", 0.3333, 0.5, 0.4404], ["N", 0.5, 0.8333, 0.4404], ["N", 0.5, 0.3333, 0.4404], ["N", 0.6667, 0.6667, 0.4404], ["N", 0.8333, 1.0, 0.4404], ["N", 0.6667, 0.1667, 0.4404], ["N", 0.8333, 0.5, 0.4404], ["N", 0.0, 0.8333, 0.4404], ["N", 1.0, 0.3333, 0.4404], ["Ga", 0.1667, 0.6667, 0.4016], ["Ga", 0.3333, 1.0, 0.4016], ["Ga", 0.1667, 0.1667, 0.4016], ["Ga", 0.3333, 0.5, 0.4016], ["Ga", 0.5, 0.8333, 0.4016], ["Ga", 0.5, 0.3333, 0.4016], ["Ga", 0.6667, 0.6667, 0.4016], ["Ga", 0.8333, 1.0, 0.4016], ["Ga", 0.6667, 0.1667, 0.4016], ["Ga", 0.8333, 0.5, 0.4016], ["Ga", 0.0, 0.8333, 0.4016], ["Ga", 1.0, 0.3333, 0.4016], ["N", 0.0, 0.5, 0.3889], ["N", 0.1667, 0.8333, 0.3889], ["N", 0.0, 0.0, 0.3889], ["N", 0.1667, 0.3333, 0.3889], ["N", 0.3333, 0.6667, 0.3889], ["N", 0.3333, 0.1667, 0.3889], ["N", 0.5, 0.5, 0.3889], ["N", 0.6667, 0.8333, 0.3889], ["N", 0.5, 0.0, 0.3889], ["N", 0.6667, 0.3333, 0.3889], ["N", 0.8333, 0.6667, 0.3889], ["N", 0.8333, 0.1667, 0.3889], ["Ga", 0.0, 0.5, 0.3502], ["Ga", 0.1667, 0.8333, 0.3502], ["Ga", 0.0, 0.0, 0.3502], ["Ga", 0.1667, 0.3333, 0.3502], ["Ga", 0.3333, 0.6667, 0.3502], ["Ga", 0.3333, 0.1667, 0.3502], ["Ga", 0.5, 0.5, 0.3502], ["Ga", 0.6667, 0.8333, 0.3502], ["Ga", 0.5, 0.0, 0.3502], ["Ga", 0.6667, 0.3333, 0.3502], ["Ga", 0.8333, 0.6667, 0.3502], ["Ga", 0.8333, 0.1667, 0.3502], ["N", 0.1667, 0.6667, 0.3375], ["N", 0.3333, 1.0, 0.3375], ["N", 0.1667, 0.1667, 0.3375], ["N", 0.3333, 0.5, 0.3375], ["N", 0.5, 0.8333, 0.3375], ["N", 0.5, 0.3333, 0.3375], ["N", 0.6667, 0.6667, 0.3375], ["N", 0.8333, 1.0, 0.3375], ["N", 0.6667, 0.1667, 0.3375], ["N", 0.8333, 0.5, 0.3375], ["N", 0.0, 0.8333, 0.3375], ["N", 1.0, 0.3333, 0.3375], ["H", 0.3333, 1.0, 0.3173], ["H", 0.1667, 0.1667, 0.3173], ["H", 0.3333, 0.5, 0.3173], ["H", 0.5, 0.8333, 0.3173], ["H", 0.6667, 0.6667, 0.3173], ["H", 0.6667, 0.1667, 0.3173], ["H", 0.8333, 0.5, 0.3173], ["H", 0.0, 0.8333, 0.3173], ["H", 1.0, 0.3333, 0.3173], ["Ga", 0.0041, 0.4966, 0.0001], ["Ga", 0.1606, 0.8207, 0.999], ["Ga", 0.9977, 0.9978, 0.9989], ["Ga", 0.1703, 0.3327, 0.0011], ["Ga", 0.3336, 0.6669, 0.9978], ["Ga", 0.334, 0.1656, 0.0003], ["Ga", 0.4998, 0.5015, 0.9996], ["Ga", 0.6691, 0.8362, 0.9987], ["Ga", 0.499, 0.9987, 0.9984], ["Ga", 0.6705, 0.3358, 0.9994], ["Ga", 0.8357, 0.6668, 0.0074], ["Ga", 0.8386, 0.1669, 0.9998], ["N", 0.1684, 0.6619, 0.0133], ["N", 0.3295, 0.994, 0.0114], ["N", 0.1659, 0.1626, 0.0125], ["N", 0.3363, 0.5033, 0.0124], ["N", 0.5008, 0.8325, 0.0117], ["N", 0.5023, 0.3348, 0.0129], ["N", 0.6678, 0.6684, 0.0123], ["N", 0.8331, 0.9983, 0.013], ["N", 0.6683, 0.1669, 0.0112], ["N", 0.8382, 0.4999, 0.013], ["N", 0.0025, 0.8342, 0.0133], ["N", 0.0027, 0.332, 0.0137], ["Ga", 0.1675, 0.666, 0.0513], ["Ga", 0.333, 0.9989, 0.0506], ["Ga", 0.1664, 0.166, 0.0511], ["Ga", 0.3334, 0.5012, 0.0511], ["Ga", 0.4995, 0.833, 0.0505], ["Ga", 0.5002, 0.3335, 0.0512], ["Ga", 0.6646, 0.6672, 0.0519], ["Ga", 0.8333, 0.9998, 0.0512], ["Ga", 0.6667, 0.166, 0.0506], ["Ga", 0.8341, 0.4979, 0.0522], ["Ga", 0.0029, 0.8361, 0.0521], ["Ga", 0.0003, 0.3329, 0.0517], ["N", 0.0, 0.5, 0.0642], ["N", 0.1667, 0.8333, 0.0642], ["N", 0.0, 0.0, 0.0642], ["N", 0.1667, 0.3333, 0.0642], ["N", 0.3333, 0.6667, 0.0642], ["N", 0.3333, 0.1667, 0.0642], ["N", 0.5, 0.5, 0.0642], ["N", 0.6667, 0.8333, 0.0642], ["N", 0.5, 0.0, 0.0642], ["N", 0.6667, 0.3333, 0.0642], ["N", 0.8333, 0.6667, 0.0642], ["N", 0.8333, 0.1667, 0.0642], ["Ga", 0.0, 0.5, 0.1029], ["Ga", 0.1667, 0.8333, 0.1029], ["Ga", 0.0, 0.0, 0.1029], ["Ga", 0.1667, 0.3333, 0.1029], ["Ga", 0.3333, 0.6667, 0.1029], ["Ga", 0.3333, 0.1667, 0.1029], ["Ga", 0.5, 0.5, 0.1029], ["Ga", 0.6667, 0.8333, 0.1029], ["Ga", 0.5, 0.0, 0.1029], ["Ga", 0.6667, 0.3333, 0.1029], ["Ga", 0.8333, 0.6667, 0.1029], ["Ga", 0.8333, 0.1667, 0.1029], ["N", 0.1667, 0.6667, 0.1156], ["N", 0.3333, 1.0, 0.1156], ["N", 0.1667, 0.1667, 0.1156], ["N", 0.3333, 0.5, 0.1156], ["N", 0.5, 0.8333, 0.1156], ["N", 0.5, 0.3333, 0.1156], ["N", 0.6667, 0.6667, 0.1156], ["N", 0.8333, 1.0, 0.1156], ["N", 0.6667, 0.1667, 0.1156], ["N", 0.8333, 0.5, 0.1156], ["N", 0.0, 0.8333, 0.1156], ["N", 1.0, 0.3333, 0.1156], ["Ga", 0.1667, 0.6667, 0.1544], ["Ga", 0.3333, 1.0, 0.1544], ["Ga", 0.1667, 0.1667, 0.1544], ["Ga", 0.3333, 0.5, 0.1544], ["Ga", 0.5, 0.8333, 0.1544], ["Ga", 0.5, 0.3333, 0.1544], ["Ga", 0.6667, 0.6667, 0.1544], ["Ga", 0.8333, 1.0, 0.1544], ["Ga", 0.6667, 0.1667, 0.1544], ["Ga", 0.8333, 0.5, 0.1544], ["Ga", 0.0, 0.8333, 0.1544], ["Ga", 1.0, 0.3333, 0.1544], ["N", 0.0, 0.5, 0.1671], ["N", 0.1667, 0.8333, 0.1671], ["N", 0.0, 0.0, 0.1671], ["N", 0.1667, 0.3333, 0.1671], ["N", 0.3333, 0.6667, 0.1671], ["N", 0.3333, 0.1667, 0.1671], ["N", 0.5, 0.5, 0.1671], ["N", 0.6667, 0.8333, 0.1671], ["N", 0.5, 0.0, 0.1671], ["N", 0.6667, 0.3333, 0.1671], ["N", 0.8333, 0.6667, 0.1671], ["N", 0.8333, 0.1667, 0.1671], ["Ga", 0.0, 0.5, 0.2059], ["Ga", 0.1667, 0.8333, 0.2059], ["Ga", 0.0, 0.0, 0.2059], ["Ga", 0.1667, 0.3333, 0.2059], ["Ga", 0.3333, 0.6667, 0.2059], ["Ga", 0.3333, 0.1667, 0.2059], ["Ga", 0.5, 0.5, 0.2059], ["Ga", 0.6667, 0.8333, 0.2059], ["Ga", 0.5, 0.0, 0.2059], ["Ga", 0.6667, 0.3333, 0.2059], ["Ga", 0.8333, 0.6667, 0.2059], ["Ga", 0.8333, 0.1667, 0.2059], ["N", 0.1667, 0.6667, 0.2186], ["N", 0.3333, 1.0, 0.2186], ["N", 0.1667, 0.1667, 0.2186], ["N", 0.3333, 0.5, 0.2186], ["N", 0.5, 0.8333, 0.2186], ["N", 0.5, 0.3333, 0.2186], ["N", 0.6667, 0.6667, 0.2186], ["N", 0.8333, 1.0, 0.2186], ["N", 0.6667, 0.1667, 0.2186], ["N", 0.8333, 0.5, 0.2186], ["N", 0.0, 0.8333, 0.2186], ["N", 1.0, 0.3333, 0.2186], ["H", 0.3333, 1.0, 0.2388], ["H", 0.1667, 0.1667, 0.2388], ["H", 0.3333, 0.5, 0.2388], ["H", 0.5, 0.8333, 0.2388], ["H", 0.6667, 0.6667, 0.2388], ["H", 0.6667, 0.1667, 0.2388], ["H", 0.8333, 0.5, 0.2388], ["H", 0.0, 0.8333, 0.2388], ["H", 1.0, 0.3333, 0.2388], ["O", 0.3091, 0.3148, 0.6299], ["O", 0.3267, 0.311, 0.8715], ["O", 0.2425, 0.9511, 0.7832], ["Ba", 0.9453, 0.854, 0.6888], ["O", 0.1282, 0.4658, 0.9221], ["O", 0.6608, 0.3342, 0.5912], ["O", 0.9619, 0.4768, 0.5915], ["O", 0.1156, 0.762, 0.9646], ["O", 0.1745, 0.8948, 0.6574], ["O", 0.5113, 0.3568, 0.9173], ["Ti", 0.71, 0.1345, 0.8204], ["Ba", 0.3052, 0.0682, 0.6189], ["O", 0.8462, 0.1909, 0.7242], ["O", 0.9611, 0.1032, 0.6833], ["Ba", 0.9591, 0.423, 0.874], ["Ti", 0.7165, 0.6402, 0.7547], ["Ba", 0.515, 0.3936, 0.7095], ["Ba", 0.1175, 0.2716, 0.726], ["O", 0.3307, 0.6469, 0.5964], ["Ti", 0.7951, 0.0687, 0.6966], ["O", 0.463, 0.5968, 0.6426], ["O", 0.895, 0.8263, 0.8482], ["Ba", 0.9349, 0.6861, 0.8077], ["O", 0.1836, 0.3369, 0.9649], ["Ti", 0.8514, 0.8329, 0.6062], ["Ba", 0.0274, 0.1907, 0.6319], ["O", 0.7267, 0.1971, 0.854], ["O", 0.0334, 0.5749, 0.8348], ["O", 0.6806, 0.5493, 0.8301], ["Ba", 0.2504, 0.769, 0.8656], ["O", 0.3247, 0.6811, 0.9609], ["O", 0.3277, 0.4202, 0.8149], ["Ba", 0.5453, 0.8597, 0.6262], ["O", 0.9709, 0.9619, 0.9635], ["O", 0.7765, 0.7915, 0.7772], ["Ti", 0.6763, 0.249, 0.6669], ["O", 0.13, 0.4887, 0.7491], ["O", 0.8599, 0.2203, 0.7985], ["O", 0.0674, 0.2275, 0.8459], ["Ba", 0.0938, 0.0583, 0.882], ["O", 0.3592, 0.8058, 0.8175], ["Ba", 0.3761, 0.6612, 0.7328], ["O", 0.1813, 0.4661, 0.643], ["Ti", 0.3976, 0.9323, 0.7925], ["O", 0.2492, 0.5206, 0.8637], ["Ti", 0.7477, 0.6533, 0.8601], ["Ti", 0.2086, 0.0387, 0.7535], ["Ba", 0.7332, 0.9966, 0.7604], ["O", 0.0023, 0.0011, 0.5939], ["O", 0.5039, 0.2114, 0.6602], ["Ti", 0.0408, 0.3133, 0.9456], ["O", 0.7197, 0.3529, 0.6956], ["O", 0.8825, 0.173, 0.9647], ["Ba", 0.8892, 0.4527, 0.7344], ["O", 0.7775, 0.6378, 0.7215], ["O", 0.5097, 0.5051, 0.9631], ["Ba", 0.282, 0.9725, 0.933], ["O", 0.7164, 0.9051, 0.7127], ["O", 0.5435, 0.1105, 0.804], ["O", 0.2993, 0.0157, 0.8834], ["O", 0.0083, 0.4727, 0.9637], ["O", 0.0787, 0.0857, 0.763], ["Ba", 0.3975, 0.5309, 0.9079], ["Ba", 0.6183, 0.4888, 0.6285], ["Ba", 0.8575, 0.6613, 0.9308], ["O", 0.3362, 0.7143, 0.6779], ["Ti", 0.8673, 0.0036, 0.9393], ["O", 0.8271, 0.18, 0.5939], ["O", 0.4645, 0.8777, 0.7653], ["O", 0.1127, 0.6975, 0.9151], ["Ti", 0.3245, 0.5537, 0.6667], ["O", 0.3618, 0.1847, 0.9643], ["Ba", 0.3459, 0.9541, 0.6901], ["O", 0.1603, 0.8412, 0.5935], ["Ba", 0.6956, 0.9407, 0.8781], ["O", 0.3649, 0.2037, 0.7454], ["Ba", 0.1059, 0.4548, 0.8004], ["O", 0.4606, 0.8083, 0.9117], ["O", 0.8244, 0.6664, 0.593], ["Ba", 0.5216, 0.2545, 0.8732], ["O", 0.8052, 0.3588, 0.6402], ["Ti", 0.318, 0.4623, 0.612], ["O", 0.1582, 0.9358, 0.7238], ["O", 0.6809, 0.3756, 0.9638], ["Ba", 0.1199, 0.6669, 0.6274], ["Ba", 0.4999, 0.3443, 0.7906], ["O", 0.0066, 0.169, 0.9217], ["O", 0.6715, 0.0796, 0.6713], ["Ba", 0.9617, 0.0341, 0.8104], ["Ti", 0.2479, 0.3727, 0.8483], ["O", 0.3288, 0.4614, 0.6969], ["O", 0.7004, 0.8387, 0.592], ["O", 0.4731, 0.49, 0.5912], ["O", 0.7099, 0.0237, 0.9251], ["Ti", 0.555, 0.8912, 0.9415], ["O", 0.8242, 0.8201, 0.6404], ["O", 0.8604, 0.8889, 0.9131], ["O", 0.1637, 0.3471, 0.5912], ["O", 0.6042, 0.682, 0.8693], ["Ti", 0.1516, 0.623, 0.9436], ["Ti", 0.8092, 0.3276, 0.6046], ["O", 0.6984, 0.966, 0.8229], ["O", 0.5254, 0.5466, 0.7546], ["O", 0.4905, 0.9867, 0.9617], ["O", 0.4875, 0.0055, 0.5958], ["Ti", 0.5126, 0.3493, 0.9517], ["Ba", 0.5356, 0.6889, 0.8157], ["O", 0.6719, 0.8448, 0.9619], ["O", 0.757, 0.5155, 0.7709], ["O", 0.7943, 0.5608, 0.8844]]}, "definitions": "The barrier for holes is the channel's valence edge less the insulator's, and that for electrons is the insulator's conduction edge less the channel's. By our own rule, the glass's valence edge passes over one filled level for every 20 anions, which in oxides usually puts it 0.2 to 0.7 eV under the highest, and with nitrogen can put it further. Its conduction edge passes over up to as many empty levels that are spread over fewer than ten atoms.", "run_times": ["r²SCAN and HSE06 on the channel's crystal (4 atoms): 11 s on 16 vCPUs (Intel Xeon).", "melt, quench and vibrations of the glass with PET-MAD, 6 runs (96 atoms): 1,860 to 1,978 s each on 4 vCPUs (AMD EPYC).", "r²SCAN relaxation of the glass in the DFT code, 6 runs (96 atoms): 281 to 970 s each on 16 vCPUs (AMD EPYC, Intel Xeon).", "levels of the glass in the DFT code, once with HSE06 and twice with dielectric-dependent PBE0, 6 runs (96 atoms): 340 to 769 s each on 16 vCPUs (AMD EPYC, Intel Xeon).", "melt and quench of the insulator on the channel with PET-MAD, 10 runs (278 atoms): 616 to 1,080 s each on 16 vCPUs (AMD EPYC, Intel Xeon).", "r²SCAN relaxation of the stack in the DFT code, 10 runs (368 atoms): 624 to 1,357 s each on 16 vCPUs (Intel Xeon)."]}